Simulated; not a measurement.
{"formula": "V4SbTe8", "space_group": "F-43m", "property": "band gap", "method": {"name": "HSE06, without phonons or spin–orbit coupling", "program": "dft", "known_error": "In our tests HSE06 left no gap in two magnets that are measured to have one of about 1 eV or more."}, "notes": ["The calculation keeps the crystal's symmetry, so it could miss a gap that needs orbitals or charges to order, or atoms to pair.", "The remaining notes are on the crystal's structure and ground state.", "r²SCAN+rVV10 can give a metal moments that are too large, or that the real one lacks, and can choose the wrong order."], "caution": "Some of these results are doubtful; see the notes after them.", "structure": {"cell": {"a": 11.331}, "sites": [["V", "16e", 0.3917, 0.3917, 0.3917], ["Sb", "4a", 0, 0, 0], ["Te", "16e", 0.1443, 0.1443, 0.1443], ["Te", "16e", 0.6277, 0.6277, 0.6277]], "relaxed_in": "r²SCAN+rVV10", "starting_structure": "a calculated one from the Alexandria database"}, "values": {"band_gap_eV": 0.0}, "ground_state": {"method": "r²SCAN+rVV10", "program": "dft", "energy_above_hull_meV_per_atom": 83, "band_gap_eV": 0.0, "band_gap_with_spin_orbit_eV": 0.0, "magnetic_order": "ferromagnetic"}, "notes_on_the_results": {"notes": ["Neither spin has a gap at the Fermi level in HSE06.", "HSE06's state is the lower of two that were found with the d or f orbitals filled differently, by 8 meV per atom."]}, "run_times": {"this_property": ["HSE06 single point with band energies (13 atoms, 4×4×4 k-mesh, bands at 6 k-points, spin-polarised): 3.5 min on 16 vCPUs (Intel Xeon).", "HSE06 single point with band energies (13 atoms, 4×4×4 k-mesh, bands at 6 k-points, spin-polarised): 88 s on 32 vCPUs (AMD EPYC).", "PBEsol+U single point, 6 runs (13 atoms, 2×2×2 k-mesh, spin-polarised): 8 to 21 s each on 4 vCPUs (Intel Xeon), summing to 1.7 min.", "PBEsol+U search for the lowest filling of the orbitals (13 atoms, 2×2×2 k-mesh, spin-polarised, light settings): 9 s on 4 vCPUs (Intel Xeon).", "Together these used 1.8 vCPU-hours."]}}